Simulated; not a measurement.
{"formula": "CaAlO(BO3)", "space_group": "Ccc2", "property": "point defect", "of": {"defect": "Ca vacancy"}, "method": {"name": "r²SCAN supercell at one k-point, searched from several starting structures in PBEsol, corrected for its size, and set against HSE06's band edges", "program": "VASP 6.6.1, with our DFT code for the band edges and the permittivity, and pydefect 0.10.1 for the correction", "known_error": "This sort of defect wasn't checked systematically, but donors' levels deeper than 0.1 eV were 0.4 eV from measured ones on average, and anion vacancies' 0.6 eV; formation energies were 0.5 eV off for Schottky and Frenkel pairs, nearly all in halides, and a like calculation of neutral oxygen vacancies was 0.8 eV off."}, "notes": ["Charges from +4 to −2 were calculated, in a supercell of 84 atoms whose images lie 10.1 Å apart. There, at one mean-value k-point, away from Γ, VASP relaxed 66 defect structures with PBEsol, and then, with r²SCAN, the best at each charge that the defect held. A relaxation stops, often at its first step in the second functional, once it is predicted to gain under 4 meV more in the first or 8 meV in the second, and that gain is counted. One that runs out of steps may have up to 50 meV left. The size correction (after Kumagai and Oba) uses a static permittivity of 5.4 to 8.5 by axis.", "Only the nearest neighbours are listed, so longer bonds may be left out.", "The remaining notes are on the crystal's structure and ground state.", "The gap in r²SCAN is typically 20 to 30% too narrow, by our tests."], "caution": "Some of these results are doubtful; see the notes after them.", "values": {"stable_charges": null, "transition_levels": null, "formation_energy_with_fermi_level_at_valence_band_top_eV": null, "formation_energy_with_fermi_level_in_mid_gap_eV": null}, "structure": {"cell": {"a": 8.259, "b": 15.232, "c": 5.751}, "sites": [["Ca", "8d", 0.1426, 0.093, 0], ["Al", "8d", 0.0136, 0.294, 0.2713], ["B", "8d", 0.2368, 0.39, 0.5342], ["O", "8d", 0.0316, 0.2332, 0.018], ["O", "8d", 0.131, 0.0579, 0.5632], ["O", "8d", 0.1511, 0.3671, 0.7316], ["O", "8d", 0.1881, 0.3611, 0.3169]], "relaxed_in": "r²SCAN", "starting_structure": "a measured one from the Crystallography Open Database"}, "ground_state": {"method": "r²SCAN", "program": "our DFT code", "energy_above_hull_meV_per_atom": 10, "magnetic_order": "none"}, "notes_on_the_results": {"notes": ["The band edges are HSE06's, by our DFT code, 6.6 eV apart. Aligned by the mean electrostatic potential, HSE06's valence-band top lies 0.84 eV below r²SCAN's, and its conduction-band bottom 0.30 eV above r²SCAN's, whose gap is 5.45 eV with the supercell's settings. Unless it is said below, a deep level stays put while those edges move, so its depth changes by that edge's shift.", "The defect's levels aren't settled, since at a charge of +2 a run didn't finish or didn't settle.", "The study goes on without counting those runs of the defect, so none of the numbers below is settled. As the Fermi level rises through the gap, the defect's charge goes from +2 to +1, then −1, then −2. (+2/+1) lies 0.26 eV above the valence-band top and 6.33 eV below the conduction-band bottom. (+1/−1) isn't settled: it comes out 1.40 eV above the valence-band top and 5.19 eV below the conduction-band bottom, but would move towards the trapped hole's level by as much as that one is too deep, divided by its change of charge. The crossing (+1/−2) doesn't depend on that, and lies 1.87 eV above the valence-band top. (−1/−2) lies 2.83 eV above the valence-band top and 3.76 eV below the conduction-band bottom: its hole traps itself on a single O (one with 1 B and 2 Ca neighbours). That comes from the closed shell's own orbital, counted from the band edge, which avoids the self-interaction that spreads such a carrier. This level moves with that edge, so HSE06's shift is no part of its depth.", "At a charge of −2, its 6 nearest O (at first 2.33 to 2.57 Å away) move by 0.1 to 0.5 Å outwards. At a charge of +1, with one unpaired electron and 72% of the atoms' spin on two O, one O atom nearby moves 2.4 Å, and then has 1 O at 1.37 Å. At a charge of +2, one O atom nearby moves 2.5 Å, into the empty site, and then has 2 O at 1.45 to 1.50 Å. At a charge of −1 the defect has the trapped hole. 78% of its orbital is on one O, with 13% on another O nearby. The first O's bond to B, of 1.34 Å, lengthens by 0.05 Å, and its 2 bonds to Ca, of 2.21 to 2.44 Å, lengthen by 0.18 Å.", "Formation energy, not settled: 2.42 eV with the Fermi level in mid-gap (3.12 eV at the valence-band top and −4.17 eV at the conduction-band bottom), under the conditions of growth that favour the defect most, with a chemical potential, counted from the element at 0 K, of −5.95 eV for Ca, in equilibrium with O₂ gas at 1000 K and 1 bar, solid Ca₂B₂O₅ from the Materials Project and solid CaB₂O₄ from the Materials Project. Under the conditions that favour it least, it costs 3.37 eV more. Where the energy is below zero, the defect would form until it had moved the Fermi level. These energies put the crystal 10 meV per atom above its competing phases of other formulas, which is within the functional's error, so it is taken as level with them, which narrows the chemical potentials' range or fixes them.", "At a charge of −1 the defect can capture an electron from the conduction-band bottom, which frees 3.76 eV. Its luminescence isn't settled, since its levels aren't, so these numbers are only for information. The atoms then move, by 3.2 amu^½ Å in mass-weighted distance, and give 1.48 eV to phonons, so the emission peaks at 2.28 eV. Of that relaxation, 0.42 eV is the correction for the cell's size, mostly for the ions' polarisation beyond it. The motion and its forces are only those within the cell. By the forces that set off that motion, the phonons' mean energy is 94 meV, and so the Huang–Rhys factor is 16. That makes the band 0.88 eV wide at half its height in the cold, and 0.90 eV at 300 K. The two states' parabolas cross 0.88 eV up, which is the classical barrier to capture without light. Any error in HSE06's gap passes into these energies.", "At a charge of +2 and 0 at least one starting structure didn't settle, or rearranged the whole cell, and is left out. At a charge of 0 or above, the vacancy's holes can bond the anions around it in many ways. So further starting structures brought those anions together, or moved one towards the empty site. The most promising new structures, if any, were also relaxed in r²SCAN, and count where it finds them clearly lower. A still lower one isn't ruled out. That near the valence-band top, and at so high a charge, (+2/+1) may not lie in the gap at all, given the error of the correction for the cell's size."]}, "run_times": {"this_property": ["Our DFT code, r²SCAN single point (28 atoms, 24 k-points): 9 s on 4 vCPUs (AMD EPYC).", "Our DFT code, HSE06 single point (28 atoms, 24 k-points): 47 s on 16 vCPUs (AMD EPYC).", "Our DFT code, r²SCAN single point with band energies (28 atoms, 48 k-points, bands at 4 k-points): 24 s on 4 vCPUs (AMD EPYC).", "Our DFT code, r²SCAN DFPT Γ-point phonons, permittivity and Born charges with their ground state (28 atoms, 24 k-points, further k-points of its own for the field's response): 74 s on 16 vCPUs (AMD EPYC).", "pydefect, finite-size charge corrections, 65 runs: 2 to 5 s each on 4 vCPUs, summing to 2.9 min.", "Its runs, timed or not, include those on the perfect crystal, and any on an element, but not those behind its hull of competing phases."]}}